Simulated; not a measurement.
{"formula": "Mn2Rh5AlB2", "space_group": "P4/mbm", "property": "altermagnetism and spin splitting", "method": {"name": "r²SCAN", "program": "dft", "known_error": "Its classing of a given order agreed with a second analysis for all 137 antiferromagnets in our tests, so it is as sure as the calculated order and structure."}, "notes": ["The remaining notes are on the crystal's structure and ground state.", "r²SCAN can give a metal moments that are too large, or that the real one lacks, and can choose the wrong order."], "values": {"is_altermagnet": false, "largest_spin_moment_within_a_sphere_μB": 4.07, "best_other_order_less_best_altermagnet_meV_per_magnetic_atom": -44}, "structure": {"cell": {"a": 9.274, "c": 2.889}, "sites": [["Mn", "4g", 0.177, 0.677, 0], ["Rh", "2c", 0, 0.5, 0.5], ["Rh", "8j", 0.0701, 0.2143, 0.5], ["Al", "2a", 0, 0, 0], ["B", "4g", 0.3733, 0.8733, 0]], "relaxed_in": "r²SCAN", "starting_structure": "a calculated one from the Alexandria database"}, "ground_state": {"method": "r²SCAN", "program": "dft", "energy_above_hull_meV_per_atom": 0, "magnetic_order": "antiferromagnetic"}, "notes_on_the_results": {"notes": ["In the calculated order, spins are opposed in all of the Mn–Mn pairs at 2.89 Å. The real crystal's pattern can be another.", "It isn't an altermagnet, since a translation takes one spin's atoms to the other's, which makes the two spins' bands the same at every k-point. Of the orders that were searched, the best altermagnet lies 44 meV per Mn higher. That compares the best order of each sort on the structure and k-points of the search's rougher runs, and so leaves out what each gains by relaxing."]}}